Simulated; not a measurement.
{"material": "monolayer PbI₂ on TiC(100)", "family": "contacts to monolayer semiconductors", "design": {"channel": "PbI2", "contact": "TiC", "face": null}, "system": "monolayer PbI₂ on TiC(100)", "channel": "PbI₂", "contact": "TiC", "contact_structure": "rock salt", "contact_face": "(100)", "method": "One unstrained sheet on a slab of the contact, relaxed in r²SCAN+rVV10 by our DFT code, with 0.1 eV of Gaussian smearing, from a structure that the learned potential PET-MAD had chosen and relaxed. The Fermi level and the electrostatic potential are from r²SCAN+rVV10 single points in our DFT code. The work of separation is from r²SCAN+rVV10 single points on the whole and its two parts, in our DFT code. The free sheet's HSE06 band edges, from our DFT code, with spin–orbit shifts from HSE06 runs with and without the coupling in our DFT code, are placed by the electrostatic potential at the sheet's innermost atoms. The values are the cells' weighted mean. The check against measurements used spin–orbit shifts from r²SCAN+rVV10 in VASP, and wasn't repeated with the shifts that are used here.", "check_against_measurements": {"summary": "Against published spectra of 18 monolayers on clean conductors (such as those of Bruix et al.), hole barriers were 0.20 eV off (root mean square, and 0.64 at worst), and the change from one channel to another 0.13 eV off, while three monolayer transistors' electron barriers (Xing et al. and Liu et al.) were 0.16 to 0.63 eV under the calculated ones. The change from one contact to another is much less sure: in those spectra it was 0.23 eV off, no better than predicting no change (0.20), and in devices, mostly of thicker flakes that were calculated as one sheet, it was 0.34 eV off against 0.42, a gain that rests on one laboratory's series, with only 5 of 14 large calculated changes measured at half their size or more. One more measured contact gave no result, as its relaxation didn't settle. A later comparison, with one spectrum each of MoSSe, WSSe, PtTe₂, phosphorene, arsenene and PbI₂ (such as that of Sakano et al.), was worse: their hole barriers were 0.38 eV off (0.73 for phosphorene), and a change of channel 0.41 eV, against 0.73 for predicting none. Beyond those, only the dichalcogenides of Mo and W, PtSe₂, InSe and GaSe were compared. The other properties, the metallic compounds and most of the other contacts weren't.", "properties": {"electron barrier": {"bar": "missed, with an error of 0.23 eV in a change of contact in spectra, against 0.20 for predicting no change, though it met the bar in devices and, over all the spectra, for a change of channel", "least_change_taken_as_resolved": "0.45 eV"}, "hole barrier": {"bar": "missed, with an error of 0.23 eV in a change of contact in spectra, against 0.20 for predicting no change, though it met the bar in devices and, over all the spectra, for a change of channel", "least_change_taken_as_resolved": "0.45 eV"}}, "failed": {"a barrier's change between two contacts, against spectra": "an error in a change of 0.23 eV, against a bar of 0.40 and 0.20 for predicting no change, though it beat that against devices"}}, "limits": "This is an ideal, clean and static contact to an undoped sheet, unlike a metal that is evaporated straight onto one. The free sheet's edges are moved rigidly, which leaves out the contact's screening of the gap and the mixing of their states. Barriers read from transistors can be far lower. Only pure Fe, Co and Ni have spin, and no charge density wave is looked for, though a contact's free top layer can relax into one. The sheet can shift one thin slab's work function by up to about 0.3 eV.", "definitions": "The electron barrier is the sheet's conduction edge less the Fermi level, and the hole barrier the Fermi level less its valence edge. The spacing is between the two facing planes of atoms. The work of separation parts the two without letting either relax.", "free_sheet": {"structure": "1T", "lattice_A": [4.556, 4.556], "ionisation_energy_eV": 6.732, "electron_affinity_eV": 4.278}, "values": {"electron_barrier_eV": 0.203, "hole_barrier_eV": 2.251, "work_function_of_slab_underside_eV": 4.677, "vacuum_level_change_on_adding_sheet_eV": -0.214, "rigid_work_of_separation_J_per_m2": 0.278, "spacing_between_outer_planes_A": 3.454}, "cells": [{"contact_thickness": "5 planes", "contact_strains": [0.0331, -0.0059], "area_A2": 143.79, "weight": 0.5, "values": {"electron_barrier_eV": 0.22, "hole_barrier_eV": 2.234, "work_function_of_slab_underside_eV": 4.696, "vacuum_level_change_on_adding_sheet_eV": -0.215, "rigid_work_of_separation_J_per_m2": 0.279, "spacing_between_outer_planes_A": 3.448}, "largest_force_eV_per_A": 0.025, "structure_from_learned_potential": {"cell_A": [[9.111, 0.0, 0.0], [0.0, 15.782, 0.0], [0.0, 0.0, 29.828]], "symbols": ["I", "Pb", "I", "I", "Pb", "I", "I", "Pb", "I", "I", "Pb", "I", "I", "Pb", "I", "I", "Pb", "I", "I", "Pb", "I", "I", "Pb", "I", "Ti", "Ti", "Ti", "Ti", "Ti", "Ti", "Ti", "Ti", "Ti", "Ti", "Ti", "Ti", "Ti", "Ti", "Ti", "C", "C", "C", "C", "C", "C", "C", "C", "C", "C", "C", "C", "C", "C", "C", "Ti", "Ti", "Ti", "Ti", "Ti", "Ti", "Ti", "Ti", "Ti", "Ti", "Ti", "Ti", "Ti", "Ti", "Ti", "C", "C", "C", "C", "C", "C", "C", "C", "C", "C", "C", "C", "C", "C", "C", "Ti", "Ti", "Ti", "Ti", "Ti", "Ti", "Ti", "Ti", "Ti", "Ti", "Ti", "Ti", "Ti", "Ti", "Ti", "C", "C", "C", "C", "C", "C", "C", "C", "C", "C", "C", "C", "C", "C", "C", "Ti", "Ti", "Ti", "Ti", "Ti", "Ti", "Ti", "Ti", "Ti", "Ti", "Ti", "Ti", "Ti", "Ti", "Ti", "C", "C", "C", "C", "C", "C", "C", "C", "C", "C", "C", "C", "C", "C", "C", "Ti", "Ti", "Ti", "Ti", "Ti", "Ti", "Ti", "Ti", "Ti", "Ti", "Ti", "Ti", "Ti", "Ti", "Ti", "C", "C", "C", "C", "C", "C", "C", "C", "C", "C", "C", "C", "C", "C", "C"], "positions_A": [[8.002, 8.437, 22.828], [8.058, 11.031, 20.862], [10.249, 9.668, 18.922], [12.675, 8.498, 22.796], [12.586, 11.035, 20.771], [14.943, 9.727, 18.872], [10.37, 12.472, 22.628], [10.318, 15.03, 20.663], [12.491, 13.477, 18.769], [7.953, 16.27, 22.473], [8.038, 19.098, 20.883], [10.22, 17.844, 18.919], [14.833, 12.596, 22.476], [14.885, 15.076, 20.416], [17.304, 13.469, 18.826], [12.713, 16.329, 22.425], [12.571, 19.107, 20.768], [14.935, 18.033, 18.821], [10.367, 20.277, 22.819], [10.329, 22.945, 20.97], [12.538, 21.783, 18.898], [14.804, 20.333, 22.754], [14.886, 22.962, 20.857], [17.258, 21.736, 18.948], [6.075, 12.628, 15.535], [6.076, 9.468, 15.576], [6.076, 6.309, 15.539], [6.075, 3.156, 15.565], [6.077, -0.006, 15.531], [3.039, 12.625, 15.565], [3.039, 9.469, 15.54], [3.038, 6.31, 15.573], [3.039, 3.15, 15.535], [3.039, 0.005, 15.533], [-0.002, 12.631, 15.55], [0.005, 9.47, 15.554], [-0.002, 6.308, 15.558], [0.005, 3.149, 15.542], [0.001, 0.001, 15.536], [1.512, 14.212, 15.632], [1.522, 11.065, 15.627], [1.521, 7.886, 15.635], [1.515, 4.731, 15.643], [1.525, 1.573, 15.597], [7.584, 14.217, 15.599], [7.597, 11.054, 15.639], [7.592, 7.898, 15.639], [7.587, 4.725, 15.624], [7.602, 1.577, 15.633], [4.567, 14.216, 15.614], [4.55, 11.059, 15.634], [4.555, 7.895, 15.636], [4.562, 4.727, 15.631], [4.544, 1.575, 15.618], [7.593, 14.203, 13.471], [7.593, 11.047, 13.471], [7.593, 7.891, 13.471], [7.593, 4.734, 13.471], [7.593, 1.578, 13.471], [4.556, 14.203, 13.471], [4.556, 11.047, 13.471], [4.556, 7.891, 13.471], [4.556, 4.734, 13.471], [4.556, 1.578, 13.471], [1.519, 14.203, 13.471], [1.519, 11.047, 13.471], [1.519, 7.891, 13.471], [1.519, 4.734, 13.471], [1.519, 1.578, 13.471], [3.037, 0.0, 13.481], [3.037, 12.625, 13.481], [3.037, 9.469, 13.481], [3.037, 6.313, 13.481], [3.037, 3.156, 13.481], [0.0, 0.0, 13.481], [0.0, 12.625, 13.481], [0.0, 9.469, 13.481], [0.0, 6.313, 13.481], [0.0, 3.156, 13.481], [6.074, 0.0, 13.481], [6.074, 12.625, 13.481], [6.074, 9.469, 13.481], [6.074, 6.313, 13.481], [6.074, 3.156, 13.481], [0.0, 0.0, 11.318], [0.0, 12.625, 11.318], [0.0, 9.469, 11.318], [0.0, 6.313, 11.318], [0.0, 3.156, 11.318], [6.074, 0.0, 11.318], [6.074, 12.625, 11.318], [6.074, 9.469, 11.318], [6.074, 6.313, 11.318], [6.074, 3.156, 11.318], [3.037, 0.0, 11.318], [3.037, 12.625, 11.318], [3.037, 9.469, 11.318], [3.037, 6.313, 11.318], [3.037, 3.156, 11.318], [4.556, 1.578, 11.317], [4.556, 14.203, 11.317], [4.556, 11.047, 11.317], [4.556, 7.891, 11.317], [4.556, 4.734, 11.317], [1.519, 1.578, 11.317], [1.519, 14.203, 11.317], [1.519, 11.047, 11.317], [1.519, 7.891, 11.317], [1.519, 4.734, 11.317], [7.593, 1.578, 11.317], [7.593, 14.203, 11.317], [7.593, 11.047, 11.317], [7.593, 7.891, 11.317], [7.593, 4.734, 11.317], [1.519, 1.578, 9.174], [1.519, 14.203, 9.174], [1.519, 11.047, 9.174], [1.519, 7.891, 9.174], [1.519, 4.734, 9.174], [7.593, 1.578, 9.174], [7.593, 14.203, 9.174], [7.593, 11.047, 9.174], [7.593, 7.891, 9.174], [7.593, 4.734, 9.174], [4.556, 1.578, 9.174], [4.556, 14.203, 9.174], [4.556, 11.047, 9.174], [4.556, 7.891, 9.174], [4.556, 4.734, 9.174], [6.074, 3.156, 9.164], [6.074, 0.0, 9.164], [6.074, 12.625, 9.164], [6.074, 9.469, 9.164], [6.074, 6.313, 9.164], [3.037, 3.156, 9.164], [3.037, 0.0, 9.164], [3.037, 12.625, 9.164], [3.037, 9.469, 9.164], [3.037, 6.313, 9.164], [0.0, 3.156, 9.164], [0.0, 0.0, 9.164], [0.0, 12.625, 9.164], [0.0, 9.469, 9.164], [0.0, 6.313, 9.164], [3.037, 3.156, 7.095], [3.037, 0.0, 7.095], [3.037, 12.625, 7.095], [3.037, 9.469, 7.095], [3.037, 6.313, 7.095], [0.0, 3.156, 7.095], [0.0, 0.0, 7.095], [0.0, 12.625, 7.095], [0.0, 9.469, 7.095], [0.0, 6.313, 7.095], [6.074, 3.156, 7.095], [6.074, 0.0, 7.095], [6.074, 12.625, 7.095], [6.074, 9.469, 7.095], [6.074, 6.313, 7.095], [7.593, 4.734, 7.0], [7.593, 1.578, 7.0], [7.593, 14.203, 7.0], [7.593, 11.047, 7.0], [7.593, 7.891, 7.0], [4.556, 4.734, 7.0], [4.556, 1.578, 7.0], [4.556, 14.203, 7.0], [4.556, 11.047, 7.0], [4.556, 7.891, 7.0], [1.519, 4.734, 7.0], [1.519, 1.578, 7.0], [1.519, 14.203, 7.0], [1.519, 11.047, 7.0], [1.519, 7.891, 7.0]]}, "structure_after_dft": {"cell_A": [[9.111, 0.0, 0.0], [0.0, 15.782, 0.0], [0.0, 0.0, 29.828]], "symbols": ["I", "Pb", "I", "I", "Pb", "I", "I", "Pb", "I", "I", "Pb", "I", "I", "Pb", "I", "I", "Pb", "I", "I", "Pb", "I", "I", "Pb", "I", "Ti", "Ti", "Ti", "Ti", "Ti", "Ti", "Ti", "Ti", "Ti", "Ti", "Ti", "Ti", "Ti", "Ti", "Ti", "C", "C", "C", "C", "C", "C", "C", "C", "C", "C", "C", "C", "C", "C", "C", "Ti", "Ti", "Ti", "Ti", "Ti", "Ti", "Ti", "Ti", "Ti", "Ti", "Ti", "Ti", "Ti", "Ti", "Ti", "C", "C", "C", "C", "C", "C", "C", "C", "C", "C", "C", "C", "C", "C", "C", "Ti", "Ti", "Ti", "Ti", "Ti", "Ti", "Ti", "Ti", "Ti", "Ti", "Ti", "Ti", "Ti", "Ti", "Ti", "C", "C", "C", "C", "C", "C", "C", "C", "C", "C", "C", "C", "C", "C", "C", "Ti", "Ti", "Ti", "Ti", "Ti", "Ti", "Ti", "Ti", "Ti", "Ti", "Ti", "Ti", "Ti", "Ti", "Ti", "C", "C", "C", "C", "C", "C", "C", "C", "C", "C", "C", "C", "C", "C", "C", "Ti", "Ti", "Ti", "Ti", "Ti", "Ti", "Ti", "Ti", "Ti", "Ti", "Ti", "Ti", "Ti", "Ti", "Ti", "C", "C", "C", "C", "C", "C", "C", "C", "C", "C", "C", "C", "C", "C", "C"], "positions_A": [[7.998, 8.452, 22.825], [8.053, 11.062, 20.92], [10.268, 9.714, 19.012], [12.661, 8.507, 22.781], [12.592, 11.082, 20.844], [14.925, 9.769, 18.956], [10.361, 12.359, 22.792], [10.326, 15.015, 20.944], [12.538, 13.718, 18.977], [7.994, 16.312, 22.792], [8.058, 19.007, 20.983], [10.286, 17.68, 19.085], [14.836, 12.455, 22.724], [14.888, 15.049, 20.83], [17.233, 13.669, 19.027], [12.665, 16.37, 22.752], [12.604, 19.022, 20.906], [14.932, 17.778, 19.012], [10.369, 20.292, 22.86], [10.322, 22.93, 20.966], [12.543, 21.677, 18.991], [14.848, 20.353, 22.808], [14.889, 22.947, 20.867], [17.228, 21.621, 19.037], [6.074, 12.63, 15.511], [6.074, 9.469, 15.535], [6.075, 6.31, 15.514], [6.074, 3.155, 15.522], [6.074, -0.002, 15.51], [3.038, 12.626, 15.523], [3.036, 9.47, 15.515], [3.038, 6.311, 15.533], [3.036, 3.152, 15.511], [3.037, 0.003, 15.511], [-0.001, 12.628, 15.518], [0.002, 9.47, 15.524], [-0.002, 6.31, 15.525], [0.001, 3.154, 15.515], [-0.0, 0.001, 15.511], [1.515, 14.208, 15.612], [1.521, 11.054, 15.606], [1.519, 7.888, 15.614], [1.516, 4.728, 15.616], [1.522, 1.575, 15.595], [7.587, 14.209, 15.596], [7.596, 11.052, 15.617], [7.593, 7.89, 15.616], [7.589, 4.727, 15.605], [7.598, 1.575, 15.61], [4.564, 14.208, 15.602], [4.55, 11.053, 15.613], [4.556, 7.89, 15.615], [4.561, 4.727, 15.61], [4.547, 1.574, 15.604], [7.593, 14.203, 13.431], [7.593, 11.047, 13.431], [7.593, 7.891, 13.431], [7.593, 4.734, 13.431], [7.593, 1.578, 13.431], [4.556, 14.203, 13.431], [4.556, 11.047, 13.431], [4.556, 7.891, 13.431], [4.556, 4.734, 13.431], [4.556, 1.578, 13.431], [1.519, 14.203, 13.431], [1.519, 11.047, 13.431], [1.519, 7.891, 13.431], [1.519, 4.734, 13.431], [1.519, 1.578, 13.431], [3.037, 0.0, 13.456], [3.037, 12.625, 13.456], [3.037, 9.469, 13.456], [3.037, 6.313, 13.456], [3.037, 3.156, 13.456], [0.0, 0.0, 13.456], [0.0, 12.625, 13.456], [0.0, 9.469, 13.456], [0.0, 6.313, 13.456], [0.0, 3.156, 13.456], [6.074, 0.0, 13.456], [6.074, 12.625, 13.456], [6.074, 9.469, 13.456], [6.074, 6.313, 13.456], [6.074, 3.156, 13.456], [0.0, 0.0, 11.299], [0.0, 12.625, 11.299], [0.0, 9.469, 11.299], [0.0, 6.313, 11.299], [0.0, 3.156, 11.299], [6.074, 0.0, 11.299], [6.074, 12.625, 11.299], [6.074, 9.469, 11.299], [6.074, 6.313, 11.299], [6.074, 3.156, 11.299], [3.037, 0.0, 11.299], [3.037, 12.625, 11.299], [3.037, 9.469, 11.299], [3.037, 6.313, 11.299], [3.037, 3.156, 11.299], [4.556, 1.578, 11.297], [4.556, 14.203, 11.297], [4.556, 11.047, 11.297], [4.556, 7.891, 11.297], [4.556, 4.734, 11.297], [1.519, 1.578, 11.297], [1.519, 14.203, 11.297], [1.519, 11.047, 11.297], [1.519, 7.891, 11.297], [1.519, 4.734, 11.297], [7.593, 1.578, 11.297], [7.593, 14.203, 11.297], [7.593, 11.047, 11.297], [7.593, 7.891, 11.297], [7.593, 4.734, 11.297], [1.519, 1.578, 9.166], [1.519, 14.203, 9.166], [1.519, 11.047, 9.166], [1.519, 7.891, 9.166], [1.519, 4.734, 9.166], [7.593, 1.578, 9.166], [7.593, 14.203, 9.166], [7.593, 11.047, 9.166], [7.593, 7.891, 9.166], [7.593, 4.734, 9.166], [4.556, 1.578, 9.166], [4.556, 14.203, 9.166], [4.556, 11.047, 9.166], [4.556, 7.891, 9.166], [4.556, 4.734, 9.166], [6.074, 3.156, 9.14], [6.074, 0.0, 9.14], [6.074, 12.625, 9.14], [6.074, 9.469, 9.14], [6.074, 6.313, 9.14], [3.037, 3.156, 9.14], [3.037, 0.0, 9.14], [3.037, 12.625, 9.14], [3.037, 9.469, 9.14], [3.037, 6.313, 9.14], [0.0, 3.156, 9.14], [0.0, 0.0, 9.14], [0.0, 12.625, 9.14], [0.0, 9.469, 9.14], [0.0, 6.313, 9.14], [3.037, 3.156, 7.08], [3.037, 0.0, 7.08], [3.037, 12.625, 7.08], [3.037, 9.469, 7.08], [3.037, 6.313, 7.08], [0.0, 3.156, 7.08], [0.0, 0.0, 7.08], [0.0, 12.625, 7.08], [0.0, 9.469, 7.08], [0.0, 6.313, 7.08], [6.074, 3.156, 7.08], [6.074, 0.0, 7.08], [6.074, 12.625, 7.08], [6.074, 9.469, 7.08], [6.074, 6.313, 7.08], [7.593, 4.734, 6.984], [7.593, 1.578, 6.984], [7.593, 14.203, 6.984], [7.593, 11.047, 6.984], [7.593, 7.891, 6.984], [4.556, 4.734, 6.984], [4.556, 1.578, 6.984], [4.556, 14.203, 6.984], [4.556, 11.047, 6.984], [4.556, 7.891, 6.984], [1.519, 4.734, 6.984], [1.519, 1.578, 6.984], [1.519, 14.203, 6.984], [1.519, 11.047, 6.984], [1.519, 7.891, 6.984]]}}, {"contact_thickness": "6 planes", "contact_strains": [0.0331, -0.0059], "area_A2": 143.79, "weight": 0.5, "values": {"electron_barrier_eV": 0.185, "hole_barrier_eV": 2.269, "work_function_of_slab_underside_eV": 4.659, "vacuum_level_change_on_adding_sheet_eV": -0.213, "rigid_work_of_separation_J_per_m2": 0.278, "spacing_between_outer_planes_A": 3.46}, "largest_force_eV_per_A": 0.025, "structure_from_learned_potential": {"cell_A": [[9.111, 0.0, 0.0], [0.0, 15.782, 0.0], [0.0, 0.0, 31.989]], "symbols": ["I", "Pb", "I", "I", "Pb", "I", "I", "Pb", "I", "I", "Pb", "I", "I", "Pb", "I", "I", "Pb", "I", "I", "Pb", "I", "I", "Pb", "I", "Ti", "Ti", "Ti", "Ti", "Ti", "Ti", "Ti", "Ti", "Ti", "Ti", "Ti", "Ti", "Ti", "Ti", "Ti", "C", "C", "C", "C", "C", "C", "C", "C", "C", "C", "C", "C", "C", "C", "C", "Ti", "Ti", "Ti", "Ti", "Ti", "Ti", "Ti", "Ti", "Ti", "Ti", "Ti", "Ti", "Ti", "Ti", "Ti", "C", "C", "C", "C", "C", "C", "C", "C", "C", "C", "C", "C", "C", "C", "C", "Ti", "Ti", "Ti", "Ti", "Ti", "Ti", "Ti", "Ti", "Ti", "Ti", "Ti", "Ti", "Ti", "Ti", "Ti", "C", "C", "C", "C", "C", "C", "C", "C", "C", "C", "C", "C", "C", "C", "C", "Ti", "Ti", "Ti", "Ti", "Ti", "Ti", "Ti", "Ti", "Ti", "Ti", "Ti", "Ti", "Ti", "Ti", "Ti", "C", "C", "C", "C", "C", "C", "C", "C", "C", "C", "C", "C", "C", "C", "C", "Ti", "Ti", "Ti", "Ti", "Ti", "Ti", "Ti", "Ti", "Ti", "Ti", "Ti", "Ti", "Ti", "Ti", "Ti", "C", "C", "C", "C", "C", "C", "C", "C", "C", "C", "C", "C", "C", "C", "C", "Ti", "Ti", "Ti", "Ti", "Ti", "Ti", "Ti", "Ti", "Ti", "Ti", "Ti", "Ti", "Ti", "Ti", "Ti", "C", "C", "C", "C", "C", "C", "C", "C", "C", "C", "C", "C", "C", "C", "C"], "positions_A": [[0.492, 2.202, 24.952], [0.402, 4.749, 22.938], [2.76, 3.446, 21.035], [4.933, 2.144, 24.989], [4.981, 4.748, 23.03], [7.167, 3.388, 21.082], [2.642, 6.308, 24.653], [2.693, 8.794, 22.597], [5.099, 7.19, 20.992], [0.51, 10.06, 24.59], [0.384, 12.827, 22.91], [2.761, 11.745, 20.982], [7.297, 6.193, 24.789], [7.239, 8.748, 22.821], [9.423, 7.198, 20.938], [4.883, 9.987, 24.644], [4.968, 12.812, 23.052], [7.136, 11.563, 21.069], [2.612, 14.048, 24.908], [2.707, 16.674, 23.009], [5.079, 15.441, 21.105], [7.303, 13.999, 24.974], [7.256, 16.663, 23.121], [9.469, 15.505, 21.049], [6.08, 12.618, 17.703], [6.076, 9.469, 17.696], [6.072, 6.318, 17.708], [6.078, 3.158, 17.715], [6.072, -0.005, 17.717], [3.038, 12.625, 17.726], [3.04, 9.463, 17.691], [3.037, 6.316, 17.696], [3.039, 3.155, 17.735], [3.038, -0.004, 17.7], [0.002, 12.62, 17.696], [0.001, 9.473, 17.693], [0.002, 6.312, 17.724], [0.002, 3.157, 17.7], [0.001, -0.002, 17.734], [1.525, 14.196, 17.793], [1.507, 11.043, 17.778], [1.532, 7.902, 17.777], [1.513, 4.747, 17.794], [1.518, 1.582, 17.796], [7.589, 14.2, 17.803], [7.6, 11.04, 17.758], [7.585, 7.898, 17.792], [7.597, 4.753, 17.787], [7.595, 1.573, 17.797], [4.55, 14.192, 17.785], [4.564, 11.046, 17.794], [4.548, 7.905, 17.758], [4.56, 4.742, 17.801], [4.555, 1.587, 17.799], [7.593, 14.203, 15.629], [7.593, 11.047, 15.629], [7.593, 7.891, 15.629], [7.593, 4.734, 15.629], [7.593, 1.578, 15.629], [4.556, 14.203, 15.629], [4.556, 11.047, 15.629], [4.556, 7.891, 15.629], [4.556, 4.734, 15.629], [4.556, 1.578, 15.629], [1.519, 14.203, 15.629], [1.519, 11.047, 15.629], [1.519, 7.891, 15.629], [1.519, 4.734, 15.629], [1.519, 1.578, 15.629], [3.037, 0.0, 15.642], [3.037, 12.625, 15.642], [3.037, 9.469, 15.642], [3.037, 6.313, 15.642], [3.037, 3.156, 15.642], [0.0, 0.0, 15.642], [0.0, 12.625, 15.642], [0.0, 9.469, 15.642], [0.0, 6.313, 15.642], [0.0, 3.156, 15.642], [6.074, 0.0, 15.642], [6.074, 12.625, 15.642], [6.074, 9.469, 15.642], [6.074, 6.313, 15.642], [6.074, 3.156, 15.642], [0.0, 0.0, 13.479], [0.0, 12.625, 13.479], [0.0, 9.469, 13.479], [0.0, 6.313, 13.479], [0.0, 3.156, 13.479], [6.074, 0.0, 13.479], [6.074, 12.625, 13.479], [6.074, 9.469, 13.479], [6.074, 6.313, 13.479], [6.074, 3.156, 13.479], [3.037, 0.0, 13.479], [3.037, 12.625, 13.479], [3.037, 9.469, 13.479], [3.037, 6.313, 13.479], [3.037, 3.156, 13.479], [4.556, 1.578, 13.482], [4.556, 14.203, 13.482], [4.556, 11.047, 13.482], [4.556, 7.891, 13.482], [4.556, 4.734, 13.482], [1.519, 1.578, 13.482], [1.519, 14.203, 13.482], [1.519, 11.047, 13.482], [1.519, 7.891, 13.482], [1.519, 4.734, 13.482], [7.593, 1.578, 13.482], [7.593, 14.203, 13.482], [7.593, 11.047, 13.482], [7.593, 7.891, 13.482], [7.593, 4.734, 13.482], [1.519, 1.578, 11.32], [1.519, 14.203, 11.32], [1.519, 11.047, 11.32], [1.519, 7.891, 11.32], [1.519, 4.734, 11.32], [7.593, 1.578, 11.32], [7.593, 14.203, 11.32], [7.593, 11.047, 11.32], [7.593, 7.891, 11.32], [7.593, 4.734, 11.32], [4.556, 1.578, 11.32], [4.556, 14.203, 11.32], [4.556, 11.047, 11.32], [4.556, 7.891, 11.32], [4.556, 4.734, 11.32], [6.074, 3.156, 11.317], [6.074, 0.0, 11.317], [6.074, 12.625, 11.317], [6.074, 9.469, 11.317], [6.074, 6.313, 11.317], [3.037, 3.156, 11.317], [3.037, 0.0, 11.317], [3.037, 12.625, 11.317], [3.037, 9.469, 11.317], [3.037, 6.313, 11.317], [0.0, 3.156, 11.317], [0.0, 0.0, 11.317], [0.0, 12.625, 11.317], [0.0, 9.469, 11.317], [0.0, 6.313, 11.317], [3.037, 3.156, 9.177], [3.037, 0.0, 9.177], [3.037, 12.625, 9.177], [3.037, 9.469, 9.177], [3.037, 6.313, 9.177], [0.0, 3.156, 9.177], [0.0, 0.0, 9.177], [0.0, 12.625, 9.177], [0.0, 9.469, 9.177], [0.0, 6.313, 9.177], [6.074, 3.156, 9.177], [6.074, 0.0, 9.177], [6.074, 12.625, 9.177], [6.074, 9.469, 9.177], [6.074, 6.313, 9.177], [7.593, 4.734, 9.163], [7.593, 1.578, 9.163], [7.593, 14.203, 9.163], [7.593, 11.047, 9.163], [7.593, 7.891, 9.163], [4.556, 4.734, 9.163], [4.556, 1.578, 9.163], [4.556, 14.203, 9.163], [4.556, 11.047, 9.163], [4.556, 7.891, 9.163], [1.519, 4.734, 9.163], [1.519, 1.578, 9.163], [1.519, 14.203, 9.163], [1.519, 11.047, 9.163], [1.519, 7.891, 9.163], [4.556, 4.734, 7.095], [4.556, 1.578, 7.095], [4.556, 14.203, 7.095], [4.556, 11.047, 7.095], [4.556, 7.891, 7.095], [1.519, 4.734, 7.095], [1.519, 1.578, 7.095], [1.519, 14.203, 7.095], [1.519, 11.047, 7.095], [1.519, 7.891, 7.095], [7.593, 4.734, 7.095], [7.593, 1.578, 7.095], [7.593, 14.203, 7.095], [7.593, 11.047, 7.095], [7.593, 7.891, 7.095], [0.0, 6.313, 7.0], [0.0, 3.156, 7.0], [0.0, 0.0, 7.0], [0.0, 12.625, 7.0], [0.0, 9.469, 7.0], [6.074, 6.313, 7.0], [6.074, 3.156, 7.0], [6.074, 0.0, 7.0], [6.074, 12.625, 7.0], [6.074, 9.469, 7.0], [3.037, 6.313, 7.0], [3.037, 3.156, 7.0], [3.037, 0.0, 7.0], [3.037, 12.625, 7.0], [3.037, 9.469, 7.0]]}, "structure_after_dft": {"cell_A": [[9.111, 0.0, 0.0], [0.0, 15.782, 0.0], [0.0, 0.0, 31.989]], "symbols": ["I", "Pb", "I", "I", "Pb", "I", "I", "Pb", "I", "I", "Pb", "I", "I", "Pb", "I", "I", "Pb", "I", "I", "Pb", "I", "I", "Pb", "I", "Ti", "Ti", "Ti", "Ti", "Ti", "Ti", "Ti", "Ti", "Ti", "Ti", "Ti", "Ti", "Ti", "Ti", "Ti", "C", "C", "C", "C", "C", "C", "C", "C", "C", "C", "C", "C", "C", "C", "C", "Ti", "Ti", "Ti", "Ti", "Ti", "Ti", "Ti", "Ti", "Ti", "Ti", "Ti", "Ti", "Ti", "Ti", "Ti", "C", "C", "C", "C", "C", "C", "C", "C", "C", "C", "C", "C", "C", "C", "C", "Ti", "Ti", "Ti", "Ti", "Ti", "Ti", "Ti", "Ti", "Ti", "Ti", "Ti", "Ti", "Ti", "Ti", "Ti", "C", "C", "C", "C", "C", "C", "C", "C", "C", "C", "C", "C", "C", "C", "C", "Ti", "Ti", "Ti", "Ti", "Ti", "Ti", "Ti", "Ti", "Ti", "Ti", "Ti", "Ti", "Ti", "Ti", "Ti", "C", "C", "C", "C", "C", "C", "C", "C", "C", "C", "C", "C", "C", "C", "C", "Ti", "Ti", "Ti", "Ti", "Ti", "Ti", "Ti", "Ti", "Ti", "Ti", "Ti", "Ti", "Ti", "Ti", "Ti", "C", "C", "C", "C", "C", "C", "C", "C", "C", "C", "C", "C", "C", "C", "C", "Ti", "Ti", "Ti", "Ti", "Ti", "Ti", "Ti", "Ti", "Ti", "Ti", "Ti", "Ti", "Ti", "Ti", "Ti", "C", "C", "C", "C", "C", "C", "C", "C", "C", "C", "C", "C", "C", "C", "C"], "positions_A": [[0.468, 2.223, 24.932], [0.406, 4.798, 22.996], [2.742, 3.481, 21.113], [4.927, 2.162, 24.98], [4.976, 4.775, 23.078], [7.189, 3.431, 21.164], [2.646, 6.16, 24.886], [2.701, 8.763, 23.0], [5.037, 7.387, 21.188], [0.471, 10.087, 24.914], [0.416, 12.733, 23.059], [2.742, 11.479, 21.166], [7.288, 6.077, 24.945], [7.25, 8.733, 23.098], [9.472, 7.441, 21.135], [4.926, 10.03, 24.955], [4.978, 12.718, 23.135], [7.207, 11.396, 21.234], [2.658, 14.063, 24.963], [2.701, 16.659, 23.025], [5.036, 15.333, 21.192], [7.291, 14.006, 25.009], [7.247, 16.643, 23.115], [9.474, 15.388, 21.143], [6.075, 12.623, 17.654], [6.074, 9.47, 17.65], [6.074, 6.315, 17.656], [6.076, 3.157, 17.664], [6.072, -0.002, 17.664], [3.036, 12.624, 17.661], [3.037, 9.467, 17.649], [3.037, 6.316, 17.65], [3.037, 3.156, 17.674], [3.038, -0.002, 17.653], [-0.001, 12.622, 17.65], [-0.0, 9.472, 17.65], [0.0, 6.314, 17.661], [-0.0, 3.158, 17.654], [0.001, -0.002, 17.672], [1.523, 14.196, 17.757], [1.511, 11.043, 17.75], [1.526, 7.895, 17.749], [1.514, 4.74, 17.759], [1.519, 1.577, 17.762], [7.591, 14.197, 17.763], [7.596, 11.044, 17.742], [7.589, 7.895, 17.759], [7.596, 4.742, 17.753], [7.593, 1.576, 17.762], [4.553, 14.196, 17.752], [4.56, 11.044, 17.757], [4.551, 7.896, 17.743], [4.559, 4.74, 17.764], [4.556, 1.578, 17.762], [7.593, 14.203, 15.568], [7.593, 11.047, 15.568], [7.593, 7.891, 15.568], [7.593, 4.734, 15.568], [7.593, 1.578, 15.568], [4.556, 14.203, 15.568], [4.556, 11.047, 15.568], [4.556, 7.891, 15.568], [4.556, 4.734, 15.568], [4.556, 1.578, 15.568], [1.519, 14.203, 15.568], [1.519, 11.047, 15.568], [1.519, 7.891, 15.568], [1.519, 4.734, 15.568], [1.519, 1.578, 15.568], [3.037, 0.0, 15.598], [3.037, 12.625, 15.598], [3.037, 9.469, 15.598], [3.037, 6.313, 15.598], [3.037, 3.156, 15.598], [0.0, 0.0, 15.598], [0.0, 12.625, 15.598], [0.0, 9.469, 15.598], [0.0, 6.313, 15.598], [0.0, 3.156, 15.598], [6.074, 0.0, 15.598], [6.074, 12.625, 15.598], [6.074, 9.469, 15.598], [6.074, 6.313, 15.598], [6.074, 3.156, 15.598], [0.0, 0.0, 13.437], [0.0, 12.625, 13.437], [0.0, 9.469, 13.437], [0.0, 6.313, 13.437], [0.0, 3.156, 13.437], [6.074, 0.0, 13.437], [6.074, 12.625, 13.437], [6.074, 9.469, 13.437], [6.074, 6.313, 13.437], [6.074, 3.156, 13.437], [3.037, 0.0, 13.437], [3.037, 12.625, 13.437], [3.037, 9.469, 13.437], [3.037, 6.313, 13.437], [3.037, 3.156, 13.437], [4.556, 1.578, 13.449], [4.556, 14.203, 13.449], [4.556, 11.047, 13.449], [4.556, 7.891, 13.449], [4.556, 4.734, 13.449], [1.519, 1.578, 13.449], [1.519, 14.203, 13.449], [1.519, 11.047, 13.449], [1.519, 7.891, 13.449], [1.519, 4.734, 13.449], [7.593, 1.578, 13.449], [7.593, 14.203, 13.449], [7.593, 11.047, 13.449], [7.593, 7.891, 13.449], [7.593, 4.734, 13.449], [1.519, 1.578, 11.299], [1.519, 14.203, 11.299], [1.519, 11.047, 11.299], [1.519, 7.891, 11.299], [1.519, 4.734, 11.299], [7.593, 1.578, 11.299], [7.593, 14.203, 11.299], [7.593, 11.047, 11.299], [7.593, 7.891, 11.299], [7.593, 4.734, 11.299], [4.556, 1.578, 11.299], [4.556, 14.203, 11.299], [4.556, 11.047, 11.299], [4.556, 7.891, 11.299], [4.556, 4.734, 11.299], [6.074, 3.156, 11.286], [6.074, 0.0, 11.286], [6.074, 12.625, 11.286], [6.074, 9.469, 11.286], [6.074, 6.313, 11.286], [3.037, 3.156, 11.286], [3.037, 0.0, 11.286], [3.037, 12.625, 11.286], [3.037, 9.469, 11.286], [3.037, 6.313, 11.286], [0.0, 3.156, 11.286], [0.0, 0.0, 11.286], [0.0, 12.625, 11.286], [0.0, 9.469, 11.286], [0.0, 6.313, 11.286], [3.037, 3.156, 9.169], [3.037, 0.0, 9.169], [3.037, 12.625, 9.169], [3.037, 9.469, 9.169], [3.037, 6.313, 9.169], [0.0, 3.156, 9.169], [0.0, 0.0, 9.169], [0.0, 12.625, 9.169], [0.0, 9.469, 9.169], [0.0, 6.313, 9.169], [6.074, 3.156, 9.169], [6.074, 0.0, 9.169], [6.074, 12.625, 9.169], [6.074, 9.469, 9.169], [6.074, 6.313, 9.169], [7.593, 4.734, 9.138], [7.593, 1.578, 9.138], [7.593, 14.203, 9.138], [7.593, 11.047, 9.138], [7.593, 7.891, 9.138], [4.556, 4.734, 9.138], [4.556, 1.578, 9.138], [4.556, 14.203, 9.138], [4.556, 11.047, 9.138], [4.556, 7.891, 9.138], [1.519, 4.734, 9.138], [1.519, 1.578, 9.138], [1.519, 14.203, 9.138], [1.519, 11.047, 9.138], [1.519, 7.891, 9.138], [4.556, 4.734, 7.082], [4.556, 1.578, 7.082], [4.556, 14.203, 7.082], [4.556, 11.047, 7.082], [4.556, 7.891, 7.082], [1.519, 4.734, 7.082], [1.519, 1.578, 7.082], [1.519, 14.203, 7.082], [1.519, 11.047, 7.082], [1.519, 7.891, 7.082], [7.593, 4.734, 7.082], [7.593, 1.578, 7.082], [7.593, 14.203, 7.082], [7.593, 11.047, 7.082], [7.593, 7.891, 7.082], [0.0, 6.313, 6.977], [0.0, 3.156, 6.977], [0.0, 0.0, 6.977], [0.0, 12.625, 6.977], [0.0, 9.469, 6.977], [6.074, 6.313, 6.977], [6.074, 3.156, 6.977], [6.074, 0.0, 6.977], [6.074, 12.625, 6.977], [6.074, 9.469, 6.977], [3.037, 6.313, 6.977], [3.037, 3.156, 6.977], [3.037, 0.0, 6.977], [3.037, 12.625, 6.977], [3.037, 9.469, 6.977]]}}], "run_times": ["starting structure from the learned potential PET-MAD, 2 runs (174 to 204 atoms): 122 to 140 s each on 16 vCPUs (AMD EPYC).", "r²SCAN+rVV10 relaxation in our DFT code, 2 runs (174 to 204 atoms): 491 to 1,071 s each on 60 vCPUs (AMD EPYC, Intel Xeon).", "r²SCAN+rVV10 single point in our DFT code, 2 runs (174 to 204 atoms): 248 to 288 s each on 60 vCPUs (AMD EPYC, Intel Xeon).", "r²SCAN+rVV10 single points on the whole and its two parts in our DFT code, 2 runs (174 to 204 atoms): 489 to 847 s each on 60 vCPUs (AMD EPYC).", "HSE06 run on the free sheet of PbI₂ for its spin–orbit shifts, without the coupling, started from r²SCAN, in our DFT code (3 atoms): 760 s on 16 vCPUs (Intel Xeon).", "HSE06 run on the free sheet of PbI₂ for its spin–orbit shifts, with the coupling, started from r²SCAN, in our DFT code (3 atoms): 3,174 s on 16 vCPUs (Intel Xeon)."]}